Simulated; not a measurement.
{"formula": "CaTi2SnO6", "space_group": "Amm2", "property": "relaxed structure and formation energy", "method": {"name": "r²SCAN", "program": "dft", "known_error": "On oxides and halides in our tests, it missed measured formation enthalpies by 0.07 eV per atom and volumes by 1% on average. Its competing phases and elements may have used any of our builds. Put on one zero, their energies agreed within 0.13 meV per atom in nine of ten, but about one magnetic run in fifty ended in another state."}, "notes": ["A learned potential took the relaxation's first steps, and DFT finished it. No distortion of lower symmetry was looked for, except any that an order of spins or orbitals brings, so the crystal may be unstable against one.", "The values with spin–orbit coupling rest on a further run, with no atom moved. All the others leave it out.", "The hull is built from a list of measured and predicted phases of these elements, in the same method. Most of those were relaxed by a learned potential and then loosely by DFT, which in a few left the potential's cell as it was.", "In our tests the cohesive energies of 22 transition metals missed by 0.4 eV per atom on average, and a compound carries its elements' errors in proportion.", "A label such as O1 counts that element's sites, in the structure's order.", "Our list of phases has no other structure of this formula, so none was compared.", "The gap in r²SCAN is typically 20 to 30% too narrow, by our tests."], "structure": {"cell": {"a": 3.711, "b": 7.502, "c": 9.218}, "sites": [["Ca", "2a", 0, 0, 0], ["Ti", "4e", 0.5, 0.2485, 0.281], ["Sn", "2a", 0, 0, 0.4975], ["O", "2b", 0.5, 0, 0.366], ["O", "2b", 0.5, 0, 0.8191], ["O", "4d", 0, 0.2383, 0.3482], ["O", "4e", 0.5, 0.1964, 0.0974]], "relaxed_in": "r²SCAN", "before_relaxation": {"source": "a calculated one, made by putting other elements into a structure from the Materials Project or the Crystallography Open Database and relaxing it with the learned potential PET-OMat", "space_group": "Amm2", "cell": {"a": 3.738, "b": 7.573, "c": 9.387}, "sites": [["Ca", "2a", 0, 0, 0], ["Ti", "4e", 0.5, 0.2477, 0.2828], ["Sn", "2a", 0, 0, 0.5008], ["O", "2b", 0.5, 0, 0.3682], ["O", "2b", 0.5, 0, 0.8178], ["O", "4d", 0, 0.2401, 0.3499], ["O", "4e", 0.5, 0.1961, 0.1008]]}}, "values": {"formation_energy_eV_per_atom": -2.968, "energy_above_hull_meV_per_atom": 39, "cohesive_energy_eV_per_atom": 6.14, "band_gap_eV": 1.95, "gap_is_direct": true, "least_direct_gap_eV": 1.95, "density_g_per_cm3": 4.54, "volume_Å3_per_atom": 12.83, "magnetic_order": "none", "formation_energy_with_spin_orbit_eV_per_atom": -2.966, "band_gap_with_spin_orbit_eV": 1.95, "least_direct_gap_with_spin_orbit_eV": 1.95, "dimensions_of_bonding": 3, "is_polar": true, "nearest_neighbours_Å": {"Ti–O": 1.74, "Sn–O": 2.22, "Ca–O": 2.41}, "neighbours": {"Ca": "8 O (2 at 2.41, 2 at 2.49 and 4 at 2.53 Å)", "Ti": "5 O at 1.74 to 2.02 Å [TiO₅ square pyramid]", "Sn": "4 O (2 at 2.22 and 2 at 2.26 Å) [SnO₄, all to one side, with angles of 71, 105 and 114°]", "O1": "2 Ti at 2.02 Å and 2 Sn at 2.22 Å", "O2": "2 Ti at 1.92 Å (159° apart) and 2 Ca at 2.49 Å", "O3": "2 Ti at 1.96 Å (143° apart), 1 Sn at 2.26 Å and 1 Ca at 2.41 Å", "O4": "1 Ti at 1.74 Å and 2 Ca at 2.53 Å"}, "shortest_distances_of_other_pairs_Å": {"Ti–Sn": 3.3, "Ca–Ti": 3.33, "Ca–Ca": 3.71, "Ti–Ti": 3.71, "Sn–Sn": 3.71, "Ca–Sn": 3.75}, "lowest_mixture_of_other_formulas": [{"formula": "CaTi2O5", "space_group": "Pbam", "share_of_atoms": 0.8, "formation_energy_eV_per_atom": -3.408, "structure_is_by_analogy": true}, {"formula": "SnO2", "space_group": "P4_2/mnm", "share_of_atoms": 0.15, "formation_energy_eV_per_atom": -1.869, "structure_is_from": "the Materials Project"}, {"formula": "Sn", "share_of_atoms": 0.05}], "energy_above_that_mixture_meV_per_atom": 39}, "notes_on_the_results": {"notes": ["Through its 8 O, Ca shares faces with 2 Ca, edges with 4 Ti, and corners with 4 Ti and 2 Sn. Through its 5 O, Ti shares edges with 2 Ca and 2 Sn, and corners with 2 Ca and 4 Ti (Ti–O–Ti 134 to 159°). Through its 4 O, Sn shares edges with 4 Ti, and corners with 2 Ca and 2 Sn (Sn–O–Sn 114°).", "The formation energy is relative to fcc Ca, ω-Ti (lower in r²SCAN than its usual form), grey Sn and O₂ molecules.", "No moments survive from a start with parallel spins.", "The band gap is direct, at the zone-boundary point k = (0, 0, 1). Here k is in the reciprocal axes of the conventional cell."]}, "run_times": {"relaxation_and_ground_state": ["The learned potential PET-MAD, first guess at the structure, which DFT may not use (10 atoms): 12 s on 4 vCPUs (AMD EPYC).", "r²SCAN single point, 2 runs (10 atoms): 8 s (54 k-points) and 9 s (72 k-points, spin-polarised) on 4 vCPUs.", "r²SCAN single point (10 atoms, 300 k-points): 6 s on 16 vCPUs (Intel Xeon).", "r²SCAN relaxation (10 atoms, 72 k-points, 6 steps): 41 s on 4 vCPUs (AMD EPYC 7R43).", "r²SCAN single point with band energies, 2 runs (10 atoms, 72 k-points): 8 s (bands at 4 k-points) and 20 s (bands at 88 k-points) on 4 vCPUs (AMD EPYC).", "r²SCAN+SOC single point with band energies (10 atoms, 54 k-points, bands at 11 k-points): 12 s on 4 vCPUs (AMD EPYC).", "Together these used 8.9 vCPU-minutes."]}}